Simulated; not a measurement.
{"formula": "PdAu6Sn", "space_group": "P-6m2", "property": "band gap", "method": {"name": "HSE06, without phonons or spin–orbit coupling", "program": "dft", "known_error": "In our tests HSE06 closed several narrow gaps, of up to 0.3 eV, and an optical one of 0.75 eV. A zero can also be false where the real crystal has a lower symmetry."}, "structure": {"cell": {"a": 5.847, "c": 4.803}, "sites": [["Pd", "1a", 0, 0, 0], ["Au", "3j", 0.5021, 0.4979, 0], ["Au", "3k", 0.8357, 0.1643, 0.5], ["Sn", "1d", "1/3", "2/3", 0.5]], "relaxed_in": "r²SCAN", "starting_structure": "a calculated one from the Alexandria database"}, "values": {"band_gap_eV": 0.0, "band_gap_with_spin_orbit_eV": null}, "ground_state": {"method": "r²SCAN", "program": "dft", "energy_above_hull_meV_per_atom": 74, "band_gap_eV": 0.0, "band_gap_with_spin_orbit_eV": 0.0, "magnetic_order": "none"}, "notes_on_the_results": {"notes": ["HSE06 with spin–orbit coupling wasn't run, since so plain a metal would have no gap with it either.", "The remaining notes are on the crystal's structure and ground state.", "Another structure of this formula, one from Alexandria in space group Amm2, lies 21 meV per atom below the crystal."]}, "run_times": {"this_property": ["HSE06 single point with band energies (8 atoms, 150 k-points, bands at 8 k-points): 72 s on 16 vCPUs (AMD EPYC)."]}}